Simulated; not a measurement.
{"formula": "Ba2AgAu6Sn", "space_group": "C2/m", "property": "electric field gradients and quadrupole couplings", "method": {"name": "r²SCAN", "program": "dft", "known_error": "These runs use's own PAW data, which differ from the ground state's."}, "notes": ["The gradients are for atoms at rest. Vzz is the tensor's principal value of largest size. A coupling is the size of eQVzz/h, for the isotope's tabulated quadrupole moment Q (Stone, IAEA, INDC(NDS)-0833, 2021). A site's number counts its element's sites in the structure's order.", "Spin–orbit coupling is left out, which can move the gradients at and beside Au and Sn. In our tests it moved some heavy elements' by next to nothing, and Bi's in Bi₂Se₃ by over half."], "caution": "Some of these results are doubtful; see the notes after them.", "values": {"sites": {"Ba": {"Vzz_1e21_V_per_m2": 2.02, "asymmetry": 0.32, "isotope": "137Ba", "quadrupole_coupling_size_MHz": 11.5, "highest_NQR_line_MHz": 5.86}, "Ag": {"Vzz_1e21_V_per_m2": -11.6, "asymmetry": 0.16}, "Au1": {"Vzz_1e21_V_per_m2": -21.0, "asymmetry": 0.16, "Vzz_axis": "at 25° to its shortest bond (to Sn)", "isotope": "197Au", "quadrupole_coupling_size_MHz": 277, "highest_NQR_line_MHz": 139}, "Au2": {"Vzz_1e21_V_per_m2": -20.9, "asymmetry": 0.08, "Vzz_axis": "at 32° to its shortest bond (to Sn)", "isotope": "197Au", "quadrupole_coupling_size_MHz": 276, "highest_NQR_line_MHz": 138}, "Sn": {"Vzz_1e21_V_per_m2": -9.52, "asymmetry": 0.27}}}, "structure": {"cell": {"a": 13.399, "b": 5.655, "c": 9.446, "beta": 133.07}, "sites": [["Ba", "4i", 0.2578, 0, 0.8029], ["Ag", "2a", 0, 0, 0], ["Au", "4i", 0.2456, 0, 0.3957], ["Au", "8j", 0.0099, 0.2472, 0.2609], ["Sn", "2d", 0, 0.5, 0.5]], "relaxed_in": "r²SCAN", "starting_structure": "a calculated one from the Alexandria database"}, "ground_state": {"method": "r²SCAN", "program": "dft", "energy_above_hull_meV_per_atom": 80, "magnetic_order": "none"}, "notes_on_the_results": {"notes": ["By Löwdin's projections in the DFT code, Au1's d orbitals hold 9.75 electrons, and dxy + dx²−y² − (dxz + dyz)/2 − dz² is +0.04, with z along the axis of Vzz; Au2's d orbitals hold 9.72 electrons, and dxy + dx²−y² − (dxz + dyz)/2 − dz² is +0.05, with z along the axis of Vzz. These counts move charge from anions to cations, so they compare only between sites with like neighbours, and to about 0.03 electron. A positive imbalance makes Vzz more positive, but uneven p orbitals, which aren't counted, often outweigh it.", "The gradient at Au1 and Au2 is less sure than the known error says. Those of linear gold(I) were 11 to 38% too small, and those of square-planar gold(III) up to 1.9 mm/s off, most of all where the measured one is near zero.", "At Ba, Ag and Sn, a coarser mesh of k-points may change the gradient by up to a quarter, or by 0.04 × 10²¹ V/m² where it is small."]}, "run_times": {"this_property": ["r²SCAN single point with electric field gradients (10 atoms, 1,440 k-points): 80 s on 16 vCPUs (Intel Xeon).", "r²SCAN single point with electric field gradients on a coarser k-mesh as a check (10 atoms, 768 k-points): 21 s on 16 vCPUs (AMD EPYC).", "r²SCAN single point (10 atoms, 360 k-points): 20 s on 16 vCPUs (AMD EPYC).", "Together these used 32 vCPU-minutes."]}}